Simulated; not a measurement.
{"series": "cyclo[CCH(O)CH2CH2CCHCH2CH]* + O* → cyclo[CCH(O)CH2CH2CCHCHCH]* + OH*, on the clean faces of conductors", "what_changes": "the face", "about": "These values are gathered from the members' own records, and the series may have further members that aren't given here. A pair of members is compared in the methods that have both. The methods disagree on it if two put it in opposite orders, each by more than any stated margin, and it's otherwise too close to tell if one is within that margin. Signs are counted likewise. A percentage is null where the mean size is within the margin. Agreement between methods doesn't show that they're right.", "quantities": [{"quantity": "the reaction's energy, in eV", "methods_and_checks": ["Plane-wave PAW DFT. rev-vdW-DF2 made the structures and vibrations, from starts that learned potentials proposed, and r²SCAN+rVV10, optB88-vdW and RPBE are single points on those structures. optB88-vdW is close kin to rev-vdW-DF2, so their agreement shows little, and RPBE has no dispersion, so it binds large fragments too weakly. A star marks what is adsorbed. Each fragment is alone in its cell on a clean face, where a film that grows is crowded and rough. Energies are electronic, with no zero-point energy unless they say so. Against 9 binding energies of H, O and small molecules on Ru, Rh and Ir, derived from measurements, the mean absolute error was 0.33 eV (29% of the mean size) in rev-vdW-DF2, 0.49 (43%) in r²SCAN+rVV10, 0.33 (29%) in optB88-vdW and 0.29 (25%) in RPBE. In rev-vdW-DF2, all of them were too strong. RPBE's error is mostly that of NH₃ and two alkanes, which it binds too weakly or not at all. In rev-vdW-DF2, 7 differences between them of over 0.2 eV (0.61 on average) were 25% off, and 100% had the right sign. So rev-vdW-DF2 missed our pass mark (0.2 eV and 25%, with differences under 50% off and 85% right in sign). Trends between faces are barely tested. No measured case had a halogen, a precursor or a large ligand, or was on Mo or a compound."], "members": [{"member": "Rh(111)", "rev-vdW-DF2": -0.36, "r²SCAN+rVV10": -0.48, "optB88-vdW": -0.31, "RPBE": -0.25}, {"member": "Rh(211)", "rev-vdW-DF2": -0.75, "r²SCAN+rVV10": -0.87, "optB88-vdW": -0.71, "RPBE": -0.71}], "agreement": {"margin": 0.05, "all methods but RPBE": {"on_each_member's_sign": {"agree": 2, "disagree": 0}, "on_each_pair's_order": {"agree": 1, "disagree": 0}}, "all methods": {"on_each_member's_sign": {"agree": 2, "disagree": 0}, "on_each_pair's_order": {"agree": 1, "disagree": 0}}, "r²SCAN+rVV10 against rev-vdW-DF2": {"on_each_member's_sign": {"agree": 2, "disagree": 0}, "on_each_pair's_order": {"agree": 1, "disagree": 0}, "mean_difference": -0.12, "mean_absolute_difference_as_percent_of_the_mean_size": 21.6, "mean_absolute_difference_in_changes_between_members_as_percent_of_their_mean_size": 0.0}, "optB88-vdW against rev-vdW-DF2": {"on_each_member's_sign": {"agree": 2, "disagree": 0}, "on_each_pair's_order": {"agree": 1, "disagree": 0}, "mean_difference": 0.045, "mean_absolute_difference_as_percent_of_the_mean_size": 8.1, "mean_absolute_difference_in_changes_between_members_as_percent_of_their_mean_size": 2.6}, "RPBE against rev-vdW-DF2": {"on_each_member's_sign": {"agree": 2, "disagree": 0}, "on_each_pair's_order": {"agree": 1, "disagree": 0}, "mean_difference": 0.075, "mean_absolute_difference_as_percent_of_the_mean_size": 13.5, "mean_absolute_difference_in_changes_between_members_as_percent_of_their_mean_size": 17.9}}}, {"quantity": "the barrier, as the rise from the reactants to the highest of them, the top and the products, in eV", "methods_and_checks": ["Plane-wave PAW DFT. rev-vdW-DF2 made the structures and vibrations, from starts that learned potentials proposed, and r²SCAN+rVV10, optB88-vdW and RPBE are single points on those structures. optB88-vdW is close kin to rev-vdW-DF2, so their agreement shows little, and RPBE has no dispersion, so it binds large fragments too weakly. A star marks what is adsorbed. Each fragment is alone in its cell on a clean face, where a film that grows is crowded and rough. Energies are electronic, with no zero-point energy unless they say so. Against 15 barriers of small molecules on Ru, Rh, Ir and NiAl, derived from measurements (three are those of functionals that match molecular beams, one of them RPBE), the mean absolute error was 0.41 eV (46% of the mean size) in rev-vdW-DF2, 0.50 (55%) in r²SCAN+rVV10, 0.35 (39%) in optB88-vdW and 0.16 (18%) in RPBE. On average rev-vdW-DF2 put the 7 from the gas 0.56 eV (77%) too low, the 5 splittings on the surface 0.29 eV (31%) too low and the 3 recombinations 0.28 eV (22%) too high. In rev-vdW-DF2, 29 differences between them of over 0.2 eV (0.87 on average) were 58% off, and 86% had the right sign. So rev-vdW-DF2 missed our pass mark (0.2 eV and 25%, with differences under 50% off and 85% right in sign). RPBE met it. Trends between faces are barely tested. No measured case had a halogen, a precursor or a large ligand, or was on Mo or a silicide."], "members": [{"member": "Rh(111)", "rev-vdW-DF2": 1.33, "r²SCAN+rVV10": 1.41, "optB88-vdW": 1.39, "RPBE": 1.47}, {"member": "Rh(211)", "rev-vdW-DF2": 1.42, "r²SCAN+rVV10": 1.49, "optB88-vdW": 1.47, "RPBE": 1.51}], "agreement": {"margin": 0.05, "all methods but RPBE": {"on_each_member's_sign": {"agree": 2, "disagree": 0}, "on_each_pair's_order": {"agree": 1, "disagree": 0}}, "all methods": {"on_each_member's_sign": {"agree": 2, "disagree": 0}, "on_each_pair's_order": {"agree": 0, "disagree": 0, "too_close_to_tell": 1}}, "r²SCAN+rVV10 against rev-vdW-DF2": {"on_each_member's_sign": {"agree": 2, "disagree": 0}, "on_each_pair's_order": {"agree": 1, "disagree": 0}, "mean_difference": 0.075, "mean_absolute_difference_as_percent_of_the_mean_size": 5.5, "mean_absolute_difference_in_changes_between_members_as_percent_of_their_mean_size": 11.1}, "optB88-vdW against rev-vdW-DF2": {"on_each_member's_sign": {"agree": 2, "disagree": 0}, "on_each_pair's_order": {"agree": 1, "disagree": 0}, "mean_difference": 0.055, "mean_absolute_difference_as_percent_of_the_mean_size": 4.0, "mean_absolute_difference_in_changes_between_members_as_percent_of_their_mean_size": 11.1}, "RPBE against rev-vdW-DF2": {"on_each_member's_sign": {"agree": 2, "disagree": 0}, "on_each_pair's_order": {"agree": 0, "disagree": 0, "too_close_to_tell": 1}, "mean_difference": 0.115, "mean_absolute_difference_as_percent_of_the_mean_size": 8.4, "mean_absolute_difference_in_changes_between_members_as_percent_of_their_mean_size": 55.6}}}]}